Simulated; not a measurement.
{"formula": "Sc2InC", "space_group": "R-3m", "property": "optical response and colour of a metal", "method": {"name": "r²SCAN", "program": "dft", "known_error": "In our tests on 21 metals, its reflectance near 633 nm missed the measured one by 4 percentage points in the median, but by 19 to 28 in copper, TiN and AuAl₂, and in an earlier test by 38 in VN."}, "notes": ["The spectrum is that of independent particles, without local fields or spin–orbit coupling. The free electrons' damping isn't calculated, but taken as 0.1 eV. The transitions between bands are smeared by 0.1 eV, and their lifetimes, which would smooth peaks and dips, are left out.", "A reflectance is a flat surface's at normal incidence, and the colour is that of its mirror reflection in daylight. They and ε are means over polarisations. The film is free-standing and has that mean ε, and the sunlight is AM1.5G. The sphere is far smaller than the wavelength, and a value for a range is a mean over photon energy.", "The lowest plasmon is taken as the first energy at which ε₁ rises through zero with an ε₂ under 2, or under 5 if that zero is sharp. The strongest peak of energy loss can lie far higher."], "values": {"unscreened_plasma_energy_of_free_electrons_eV": 3.79, "least_unscreened_plasma_energy_over_polarisations_eV": 1.16, "polarisation_of_plasmon_and_onset": "across c", "lowest_plasmon_eV": 5.51, "interband_onset_eV": null, "reflectance_percent": {"450 nm": 46, "550 nm": 47, "633 nm": 48, "650 nm": 49}, "permittivity_at_633_nm": {"ε1": 3.3, "ε2": 12}, "interband_ε2": {"0.5 eV": 39, "0.75 eV": 32, "1 eV": 19, "1.25 eV": 18, "1.5 eV": 13, "2 eV": 12, "3 eV": 13, "5 eV": 6.9}, "colour_CIELAB": {"L*": 74, "a*": 0, "b*": 1, "C*": 1}, "sunlight_absorbed_by_an_opaque_piece_percent": 48, "daylight_through_a_10_nm_film_percent": 33, "width_of_hyperbolic_range_eV": 0.05, "absorption_of_a_small_sphere_in_water_um2_per_um3": {"400 to 700 nm": 17, "700 to 1350 nm": 6.2}, "mean_interband_ε2_from_800_to_2500_nm": 23}, "structure": {"cell": {"a": 3.344, "c": 22.954}, "sites": [["Sc", "6c", 0, 0, 0.22], ["In", "3a", 0, 0, 0], ["C", "3b", 0, 0, 0.5]], "relaxed_in": "r²SCAN", "starting_structure": "a calculated one from the Alexandria database"}, "ground_state": {"method": "r²SCAN", "program": "dft", "energy_above_hull_meV_per_atom": 6, "magnetic_order": "none"}, "notes_on_the_results": {"notes": ["The free electrons' plasma energy is 3.79 eV (4.6 across c and 1.2 along c). The plasmon is given for light polarised across c, where the crystal conducts best. That polarisation's ε₁ first rises through zero at 3.88 eV, but with an ε₂ of 6.9 that is too damped to count as a plasmon. The lowest zero that is sharp, or has little loss, is the plasmon at 5.51 eV. By axis, the lowest plasmons are: 5.51 eV (a zero at 3.88 eV is too damped) across c and none under 8 eV (a zero at 0.14 eV is too damped) along c.", "Up to 8 eV, the mean ε₂ of the transitions between bands has local peaks of 15 at 2.8 eV, 10 at 4.3 eV and 7.4 at 6.1 eV. For light polarised across c, the ε₂ of the transitions between bands is already over 1 at 0.3 eV, the lowest energy that is looked at, so no onset is given. A clear window, in which it stays under 1 just above the plasmon, is looked for only where the plasmon lies under 5 eV.", "At 633 nm, by axis, ε is −3.0 + 13i across c and 16 + 8.6i along c. Depending on the polarisation, it reflects 52% across c and 40% along c, a contrast of 13 points by the unrounded values.", "Between 0.5 and 5 eV, a small sphere of it in water absorbs with its most prominent peak at 3.84 eV, where its cross-section for each volume is 45 μm² per μm³ and ε is −0.41 + 7.0i. By 5 eV that cross-section has risen further, to 70. The sphere's plasmon needs ε₁ near −3.5 and a small ε₂.", "From 0.3 eV, the lowest energy that is looked at, to 0.35 eV the crystal is hyperbolic: ε₁ is negative for one polarisation and positive for another, and in both larger in size than ε₂. The loss matters least at 0.30 eV, where ε is −175 + 116i across c and 34 + 26i along c. Its upper end is set by the positive ε₁, and just beyond it ε is 33 + 34i along c."]}, "run_times": {"this_property": ["r²SCAN single point with independent-particle optics (4 atoms, 1,024 k-points, 54 bands, k·p interpolation between the k-points): 30 s on 4 vCPUs (AMD EPYC)."]}}